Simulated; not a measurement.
{"formula": "La4BiSb2As", "space_group": "P2/m", "property": "Mössbauer parameters", "of": {"nucleus": "121Sb"}, "method": {"name": "r²SCAN+rVV10", "program": "dft", "known_error": "In our tests its isomer shifts missed 16 measured ones by 0.5 mm/s on average, and its quadrupole couplings missed 83 measured ones of various elements, three of them Sb's, by 10% in the median."}, "notes": ["The parameters are for atoms at rest. Velocities are for the γ ray of 37.13 keV. The coupling is eQVzz, for the ground level's tabulated quadrupole moment Q of −543 mb (Stone, IAEA, INDC(NDS)-0833, 2021). A site's number counts its element's sites in the structure's order.", "The isomer shift is against InSb, from the density at the nucleus by a straight line that is fitted to the measured shifts of 16 sites. In our tests that line put InSb itself at +0.47 mm/s, and not at zero. How well it ranks similar crystals hasn't been tested.", "Spin–orbit coupling is left out, which can move the gradients at and beside Bi and Sb. In our tests it moved some heavy elements' by next to nothing, and Bi's in Bi₂Se₃ by over half."], "structure": {"cell": {"a": 7.92, "b": 4.569, "c": 7.931, "beta": 109.42}, "sites": [["La", "2m", 0.2415, 0, 0.739], ["La", "2n", 0.2475, 0.5, 0.2579], ["Bi", "1a", 0, 0, 0], ["Sb", "1e", 0.5, 0.5, 0], ["Sb", "1g", 0.5, 0, 0.5], ["As", "1f", 0, 0.5, 0.5]], "relaxed_in": "r²SCAN+rVV10", "starting_structure": "a calculated one from the Alexandria database"}, "values": {"sites": {"Sb1": {"isomer_shift_mm_per_s": 1.04, "quadrupole_coupling_mm_per_s": -0.3, "Vzz_1e21_V_per_m2": 0.69, "asymmetry": 0.14, "Vzz_axis": "towards a neighbouring La"}, "Sb2": {"isomer_shift_mm_per_s": 1.05, "quadrupole_coupling_mm_per_s": 0.28, "Vzz_1e21_V_per_m2": -0.64, "asymmetry": 0.16, "Vzz_axis": "at 28° to its shortest bond (to La)"}}, "mean_isomer_shift_mm_per_s": 1.04}, "ground_state": {"method": "r²SCAN+rVV10", "program": "dft", "energy_above_hull_meV_per_atom": 26, "magnetic_order": "none"}, "notes_on_the_results": {"notes": ["By Löwdin's projections, Sb1's valence shell holds 1.57 s and 3.93 p electrons, of which the p orbital along the axis of Vzz holds 1.31 electrons, and the two across it 1.31 each on average; Sb2's valence shell holds 1.53 s and 3.90 p electrons, of which the p orbital along the axis of Vzz holds 1.31 electrons, and the two across it 1.30 each on average. These counts move charge from anions to cations, so they compare only between sites with like neighbours, and to about 0.03 electron. In our tests an imbalance of under 0.2 electron followed the gradient poorly. In a few test crystals an s electron was worth about −19 mm/s of shift, and a p electron +1.", "The remaining notes are on the crystal's structure and ground state.", "Spin–orbit coupling takes the ground state's density of states at the Fermi level from 0.06 to 0.09 per eV per atom."]}, "run_times": {"this_property": ["r²SCAN+rVV10 single point with electric field gradients, 2 runs (8 atoms): 26 s (686 k-points) and 41 s (1,458 k-points) on 16 vCPUs (AMD EPYC).", "r²SCAN+rVV10 single point (8 atoms, 336 k-points): 22 s on 16 vCPUs (AMD EPYC).", "Together these used 24 vCPU-minutes."]}}